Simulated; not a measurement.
{"formula": "TaRuSb", "space_group": "F-43m", "property": "lattice thermal conductivity", "of": {"temperature_K": 300}, "method": {"name": "the phonons' Boltzmann equation with three-phonon, four-phonon and isotope scattering, and wave-like tunnelling between branches, on forces from r²SCAN", "program": "The DFT code, phono3py 4.13 and FourPhonon 1.3, with our own scripts for the force constants", "known_error": "In our test of r²SCAN near 300 K on 44 crystals that are bonded in three dimensions, it lay typically 13% above single crystals' measured values and 50% above polycrystals', and one in ten was off by a factor of 2."}, "notes": ["The crystal is taken as perfectly ordered, and any mixing of its elements on one kind of site, as in a solid solution, would usually lower the conductivity, and greatly if their masses differ widely.", "The conductivity is a mean over directions, for the perfect lattice as it is at 0 K, whether or not that survives to this temperature.", "The force constants were fitted to the forces in 78 randomly displaced supercells, with Born charges found by perturbation theory with r²SCAN.", "The strongest bonds set the cubic forces' share, which says little of a loosely held atom.", "The carriers' medians are weighted by the heat that each mode carries, and that of the free path needn't be the product of the other two. These medians follow whichever modes still carry the heat, so more scattering can raise them.", "Branches are counted from the lowest at each wavevector.", "The phonons' mesh has 4,913 wavevectors, and a listed mode's share of the heat is that of all its equivalent wavevectors together. The modes nearest Γ also stand for the longer waves that the mesh misses, so their shares, and those of the lowest frequencies, depend on the mesh.", "The grains' walls are taken to scatter every phonon.", "Wavevectors q are in the reciprocal axes of the conventional cell.", "The values leave out spin–orbit coupling."], "caution": "The crystal's structure or ground state is in some doubt; see the notes after the results.", "structure": {"cell": {"a": 6.153}, "sites": [["Ta", "4a", 0, 0, 0], ["Ru", "4c", 0.25, 0.25, 0.25], ["Sb", "4b", 0.5, 0.5, 0.5]], "relaxed_in": "r²SCAN", "starting_structure": "a calculated one from the Materials Project"}, "values": {"conductivity_W_per_m_K": 22, "isotopically_pure_conductivity_W_per_m_K": 23, "conductivity_in_100_nm_grains_W_per_m_K": 12, "frequency_below_which_heat_is_carried_in_100_nm_grains_cm-1": {"50%": 97, "90%": 167}, "percent_of_heat_by_the_lowest_three_branches_in_100_nm_grains": 78, "lattice_thermal_diffusivity_mm2_per_s": 11, "isochoric_heat_capacity_MJ_per_m3_K": 2.01, "heat_carriers": {"median_free_path_nm": 55, "median_speed_km_per_s": 2.5, "median_lifetime_ps": 20, "percent_of_heat_capacity_that_carries_half_the_heat": 3.2}, "frequency_below_which_heat_is_carried_cm-1": {"50%": 76, "90%": 155}, "percent_of_heat_by_frequency_cm-1": {"0 to 20": 7, "20 to 40": 18, "40 to 60": 14, "60 to 80": 13, "80 to 100": 16, "100 to 120": 10, "120 to 140": 7, "140 to 160": 6, "160 to 180": 4, "over 180": 4}, "percent_of_heat_by_branch": {"1": 25, "2": 30, "3": 31, "4": 6, "5": 3, "6": 4, "7 to 9": 1}, "modes_that_carry_the_most_heat": [{"branch": 3, "at": "q = (1/17, 1/17, 1/17)", "equivalent_wavevectors": 8, "frequency_cm-1": 28, "speed_km_per_s": 5.1, "lifetime_ps": 200, "percent_of_heat": 4.9}, {"branch": 3, "at": "q = (2/17, 0, 0)", "equivalent_wavevectors": 6, "frequency_cm-1": 32, "speed_km_per_s": 5.0, "lifetime_ps": 190, "percent_of_heat": 3.2}, {"branch": 1, "at": "q = (1/17, 1/17, 1/17)", "equivalent_wavevectors": 8, "frequency_cm-1": 14, "speed_km_per_s": 2.6, "lifetime_ps": 350, "percent_of_heat": 2.2}, {"branch": 2, "at": "q = (1/17, 1/17, 1/17)", "equivalent_wavevectors": 8, "frequency_cm-1": 14, "speed_km_per_s": 2.6, "lifetime_ps": 350, "percent_of_heat": 2.2}, {"branch": 3, "at": "q = (3/17, 1/17, 1/17)", "equivalent_wavevectors": 24, "frequency_cm-1": 53, "speed_km_per_s": 4.9, "lifetime_ps": 42, "percent_of_heat": 2.0}, {"branch": 3, "at": "q = (2/17, 2/17, 0)", "equivalent_wavevectors": 12, "frequency_cm-1": 45, "speed_km_per_s": 4.9, "lifetime_ps": 76, "percent_of_heat": 2.0}, {"branch": 1, "at": "q = (3/17, 1/17, 1/17)", "equivalent_wavevectors": 24, "frequency_cm-1": 28, "speed_km_per_s": 2.6, "lifetime_ps": 120, "percent_of_heat": 1.6}, {"branch": 2, "at": "q = (3/17, 1/17, 1/17)", "equivalent_wavevectors": 24, "frequency_cm-1": 28, "speed_km_per_s": 2.6, "lifetime_ps": 110, "percent_of_heat": 1.5}], "heat_capacity_weighted_anharmonic_linewidth_percent_of_frequency": 0.49, "cubic_forces_at_classical_thermal_displacements_percent_of_harmonic": 11, "four_phonon_percent_of_heat_carrying_phonons_scattering": 3, "tunnelling_percent_of_conductivity": 0}, "ground_state": {"method": "r²SCAN", "program": "dft", "energy_above_hull_meV_per_atom": 0, "magnetic_order": "none"}, "notes_on_the_results": {"notes": ["The conductivity would be 3% higher without four-phonon scattering, and 2% lower in the relaxation-time approximation.", "Our own correction for the longest sound waves, which phono3py's mesh samples poorly, gives 8% of the conductivity.", "By the fitted force constants, the lowest optical mode at Γ is 162 cm⁻¹, with 51% of its kinetic energy on Ta and 43% on Sb; and the lowest mode of the waves that double the cell, at L, is 103 cm⁻¹, moving the atoms mostly across the wavevector, with 43% of its kinetic energy on Ta, 29% on Ru and 28% on Sb.", "A separate calculation of its harmonic spectrum, by frozen waves, found no imaginary mode at its own wavevectors.", "The remaining notes are on the crystal's structure and ground state.", "Without spin–orbit coupling, a narrow gap in r²SCAN of a compound of Sb, Te, Hg or Tl can be too wide as well as too narrow."]}, "run_times": {"this_property": ["Drawing of randomly displaced supercells: 1 s on 4 vCPUs (AMD EPYC).", "r²SCAN single point, 76 runs: from 9 s (18 atoms, 18 k-points) to 44 s (27 atoms, 18 k-points) on 4 vCPUs (AMD EPYC), summing to 31 min.", "r²SCAN single point, 6 runs (30 atoms): from 12 s (18 k-points) to 22 s (36 k-points) on 16 vCPUs (AMD EPYC), summing to 1.8 min.", "r²SCAN DFPT permittivity and Born charges with their ground state (3 atoms, 6×6×6 k-mesh, further k-points of its own for the field's response): 7 s on 4 vCPUs (AMD EPYC).", "phono3py and FourPhonon, phonon Boltzmann transport with three-phonon scattering and randomly sampled four-phonon processes, after a fit of force constants to given forces (3 atoms, 4,913 three-phonon q-points): 69 s on 16 vCPUs (AMD EPYC).", "Together these used 2.8 vCPU-hours."]}}